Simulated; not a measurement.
{"formula": "Ce2PO2", "space_group": "P-3m1", "property": "relaxed structure and formation energy", "method": {"name": "r²SCAN", "program": "dft", "known_error": "On oxides and halides in our tests, it missed measured formation enthalpies by 0.07 eV per atom and volumes by 1% on average. Its competing phases and elements may have used any of our builds. Put on one zero, their energies agreed within 0.13 meV per atom in nine of ten, but about one magnetic run in fifty ended in another state."}, "notes": ["A learned potential took the relaxation's first steps, and DFT finished it. No distortion of lower symmetry was looked for, except any that an order of spins or orbitals brings, so the crystal may be unstable against one.", "The hull is built from a list of measured and predicted phases of these elements, in the same method. Most of those were relaxed by a learned potential and then loosely by DFT, which in a few left the potential's cell as it was.", "The formation energy is relative to fcc Ce, black P (measured enthalpies usually start from red P or else from white P, which lies higher) and O₂ molecules.", "r²SCAN leaves the 4f electron of trivalent Ce at the Fermi level, which can make an insulator a metal. A partly filled 4f shell has several states in r²SCAN, and a calculation can end in one that is up to 0.1 eV per atom above the lowest.", "Without a U, r²SCAN can turn an insulating oxide or halide with moments into a metal.", "r²SCAN can give a metal moments that are too large, or that the real one lacks, and can choose the wrong order.", "The moment on Ce is the spin alone, without the orbital moment, which opposes the spin and is usually larger."], "caution": "Some of these results are doubtful; see the notes after them.", "values": {"formation_energy_eV_per_atom": -2.988, "energy_above_hull_meV_per_atom": 0, "cohesive_energy_eV_per_atom": 6.39, "band_gap_eV": 0.0, "states_at_fermi_level_per_eV_per_atom": 1.06, "unenhanced_sommerfeld_coefficient_mJ_per_K2_per_mol_of_atoms": 2.51, "density_g_per_cm3": 6.22, "volume_Å3_per_atom": 18.32, "magnetic_order": "antiferromagnetic", "kind_of_order_is_decided_in_this_method": false, "net_moment_μB_per_formula_unit": 0.0, "dimensions_of_bonding": 3, "is_polar": false, "nearest_neighbours_Å": {"Ce–O": 2.36, "Ce–P": 2.95}, "neighbours": {"Ce": "4 O (1 at 2.36 and 3 at 2.38 Å) and 3 P at 2.95 Å", "P": "6 Ce at 2.95 Å", "O": "4 Ce (1 at 2.36 and 3 at 2.38 Å)"}, "shortest_distances_of_other_pairs_Å": {"Ce–Ce": 3.8}, "lowest_mixture_of_other_formulas": [{"formula": "Ce7O12", "space_group": "R-3", "share_of_atoms": 0.543, "formation_energy_eV_per_atom": -3.749, "structure_is_from": "the Materials Project"}, {"formula": "CeP", "space_group": "Fm-3m", "share_of_atoms": 0.286, "formation_energy_eV_per_atom": -1.767, "structure_is_from": "the Materials Project"}, {"formula": "CePO", "space_group": "Cmcm", "share_of_atoms": 0.171, "formation_energy_eV_per_atom": -2.55, "structure_is_by_analogy": true}], "energy_above_that_mixture_meV_per_atom": -11}, "structure": {"cell": {"a": 3.95, "c": 6.781}, "sites": [["Ce", "2d", "1/3", "2/3", 0.2756], ["P", "1a", 0, 0, 0], ["O", "2d", "1/3", "2/3", 0.6234]], "relaxed_in": "r²SCAN", "before_relaxation": {"source": "a guess, made by putting other elements into another crystal's structure, and relaxing or resizing it with learned potentials", "space_group": "P-3m1", "cell": {"a": 3.937, "c": 6.751}, "sites": [["Ce", "2d", "1/3", "2/3", 0.2748], ["P", "1a", 0, 0, 0], ["O", "2d", "1/3", "2/3", 0.6242]]}}, "notes_on_the_results": {"notes": ["The states at the Fermi level are averaged over about 0.1 eV. Its bands overlap so little that this average may be what gives it most of them, so they and the Sommerfeld coefficient are only rough.", "Through its 3 P and 4 O, Ce shares edges with 12 Ce, and corners with 3 Ce.", "Learned potentials relaxed some other structures of this formula and put them higher, and DFT didn't calculate them. The nearest is in space group I4/mmm, and is estimated to lie about 65 meV per atom higher.", "The relaxed crystal is itself among the listed phases, one built by analogy with a form of Ce₂PCl₂.", "The magnetic order is undecided, since the lowest states are too close to rank with confidence.", "Any gap is under 0.05 eV, as the valence and conduction bands touch or nearly do."]}, "run_times": {"relaxation_and_ground_state": ["The learned potential PET-MAD, first guess at the structure, which DFT may not use (5 atoms): 12 s on 4 vCPUs (Intel Xeon).", "r²SCAN single point, 19 runs: from 8 s (5 atoms, 450 k-points, light settings) to 39 s (5 atoms, 1,352 k-points, spin-polarised) on 4 vCPUs (Intel Xeon), summing to 6.0 min.", "r²SCAN single point, 6 runs (spin-polarised): from 6 s (10 atoms, 288 k-points, light settings) to 46 s (20 atoms, 144 k-points, light settings) on 16 vCPUs, summing to 2.0 min.", "r²SCAN relaxation (5 atoms, 450 k-points, spin-polarised, 5 steps): 12 s on 16 vCPUs (Intel Xeon).", "r²SCAN single point with band energies (10 atoms, 676 k-points, bands at 178 k-points, spin-polarised): 28 s on 16 vCPUs (Intel Xeon).", "Together these used 68 vCPU-minutes."]}}